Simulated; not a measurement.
{"formula": "CeAg2Sc2S6", "space_group": "C2/m", "property": "orbital make-up of the electronic states", "method": {"name": "r²SCAN, with Löwdin's projections of the states", "program": "our DFT code", "known_error": "In our tests on 61 crystals, our DFT code and VASP agreed within 0.05 eV on a centre and 1 point on a share nine times in ten, but another choice of orbitals often changes a share by 10 to 60% of itself, and typically moves a centre by 0.1 eV, or by 0.3 for an early metal's d and 0.7 for a metal's p."}, "notes": ["Our DFT code projects the states on free atoms' orbitals, made orthogonal by Löwdin's method, and our own script averages over energy, so counts and shares are approximate.", "A shell's centre is the mean energy of the middle 80% of its filled states, over all its element's atoms, and its marks are the means around their 10% and 90% points. Its count includes its share of the bonds, so a formally empty shell has one too.", "The shares of the highest filled and the lowest empty state are means over any states that are degenerate with them. Those within 0.3 eV can differ, since a flatter band nearby can outweigh that state.", "The rest of the states lies in shells that aren't named, such as most elements' outer s, or in no orbital, as between the atoms. Most metals' empty p shells aren't projected on, so their neighbours' counts and shares take in part of that weight.", "The d shells of Ce and Sc are wide enough to take in part of the neighbours' states, so their weight in the filled states can be too high.", "These states are calculated without spin–orbit coupling, which would split Ce 4f.", "The remaining notes are on the crystal's structure and ground state.", "r²SCAN leaves the 4f electron of trivalent Ce at the Fermi level, which can make an insulator a metal. A partly filled 4f shell has several states in r²SCAN, and a calculation can end in one that is up to 0.1 eV per atom above the lowest.", "r²SCAN puts Cu's and Ag's filled d levels too high, so such a compound's gap is typically 0.6 to 1.1 eV too narrow, and can close."], "caution": "The crystal's structure or ground state is in some doubt; see the notes after the results.", "values": {"filled_shells": {"Ag 4d": {"electrons_per_atom": 9.8, "centre_eV": -3.2, "lower_mark_eV": -4.2, "upper_mark_eV": -1.4}, "Ce 5d": {"electrons_per_atom": 2.2, "centre_eV": null, "lower_mark_eV": null, "upper_mark_eV": -1.6}, "Ce 4f": {"electrons_per_atom": 1.0, "centre_eV": -1.05, "lower_mark_eV": -2.6, "upper_mark_eV": -0.5}, "Sc 3d": {"electrons_per_atom": 1.6, "centre_eV": null, "lower_mark_eV": null, "upper_mark_eV": -1.0}, "S 3p": {"electrons_per_atom": 4.7, "centre_eV": -2.39, "lower_mark_eV": -4.2, "upper_mark_eV": -0.8}}, "shares_within_0.3_eV_of_the_valence_band_top_percent": {"S 3p": 63, "Ag 4d": 20, "Ce 4f": 8, "Sc 3d": 4, "Ce 5d": 1, "the rest": 4}, "shares_within_0.3_eV_of_the_conduction_band_bottom_percent": {"Ce 4f": 95, "S 3p": 2, "Sc 3d": 2, "the rest": 1}, "shares_of_the_highest_filled_state_percent": {"S 3p": 64, "Ag 4d": 18, "Ce 4f": 12, "Sc 3d": 2, "Ce 5d": 1, "the rest": 3}, "shares_of_the_lowest_empty_state_percent": {"Ce 4f": 94, "Sc 3d": 2, "S 3p": 1, "the rest": 2}}, "structure": {"cell": {"a": 6.638, "b": 11.645, "c": 6.428, "beta": 101.24}, "sites": [["Ag", "4g", 0, 0.13, 0], ["Ce", "2c", 0, 0, 0.5], ["Sc", "4h", 0, 0.3345, 0.5], ["S", "4i", 0.3037, 0, 0.2735], ["S", "8j", 0.2137, 0.1759, 0.7241]], "relaxed_in": "r²SCAN", "starting_structure": "a calculated one from the Alexandria database"}, "ground_state": {"method": "r²SCAN", "program": "our DFT code", "energy_above_hull_meV_per_atom": 42, "magnetic_order": "none"}, "notes_on_the_results": {"notes": ["Part of Ce 5d lies far down, among the s bands, which pull its lower mark down to −12.3 eV, and can pull its centre too, which comes out at −4.14 eV, so neither is given as a value.", "Part of Sc 3d lies far down, among the s bands, which pull its lower mark down to −9.0 eV, and can pull its centre too, which comes out at −2.79 eV, so neither is given as a value.", "Energies are from the valence-band top, and states are counted down to −12 eV, or −17 for Ce 5d, Sc 3d and S 3p. A shell may have gaps between its marks, so its centre is a mean and needn't be a level. Weight in a distant band can pull a mark far out, and the centre too.", "The remaining notes are on the crystal's structure and ground state.", "Its Ce comes out tetravalent, with no moment, which is doubtful in a compound without N, O, F or Cl: in our tests Ce was trivalent in all 30 such compounds that had a gap and a measured structure, though most of their formulas ask for that. So the real crystal, if it exists, may have moments on Ce, and then a narrower gap or none, whatever the method's usual error."]}, "run_times": {"this_property": ["Our DFT code, r²SCAN single point with density of states (11 atoms, 5×5×5 k-mesh, 900-point k-mesh for the density of states): 41 s on 16 vCPUs (Intel Xeon)."]}}